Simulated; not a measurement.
{"formula": "La", "space_group": "P6_3/mmc", "property": "the elastic constants, and the bulk, shear and Young's moduli", "method": {"name": "small strains, starting from the crystal as relaxed in r²SCAN", "program": "our DFT code", "run_in": "r²SCAN", "as_run": ["Our DFT code strained the relaxed crystal, in r²SCAN."], "in_general": "The cell is strained slightly along each independent direction, its atoms are relaxed, and the elastic constants are read from the stresses, in the ground state's own method and magnetic order. The moduli are Hill's means for a dense polycrystal at 0 K. They say how a perfect crystal gives at first, and nothing of when it yields or breaks. Our DFT code, VASP or ABINIT gives the forces and stresses, and our own scripts fit the constants to them. Outside our DFT code they also relax the atoms, and they correct VASP's stress for its cutoff."}, "notes": ["Our DFT code strained the relaxed crystal, in r²SCAN."], "values": {"bulk_modulus_in_GPa": 23, "shear_modulus_in_GPa": 12, "Young's_modulus_in_GPa": 31}, "structure": {"cell": {"a": 3.781, "c": 12.035}, "sites": [["La", "2a", 0, 0, 0], ["La", "2c", "1/3", "2/3", 0.25]], "relaxed_in": "r²SCAN", "starting_structure": "a measured one from the Crystallography Open Database"}, "notes_on_the_results": {"notes": ["Elastic constants in GPa (atoms relaxed under strains of about 2%, x along a and y in the plane of a and b): C₁₁ = 40.0, C₁₂ = 18.1, C₁₃ = 10.8, C₃₃ = 45.8, C₄₄ = 11.0.", "A polycrystal, by Hill's mean: bulk modulus 22.8 GPa, shear modulus 12.1 GPa, Young's modulus 30.9 GPa, Poisson's ratio 0.27."]}, "run_times": {"this_calculation": ["Our DFT code, r²SCAN relaxation in a fixed cell for the elastic constants, 4 runs (4 atoms, 2,400 k-points): from 5 s (1 step) to 58 s (4 steps) on 16 vCPUs, summing to 2.1 min."]}}